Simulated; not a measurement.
{"formula": "La3Tl5", "space_group": "Cmcm", "property": "electric field gradients and quadrupole couplings", "method": {"name": "r²SCAN", "program": "dft", "known_error": "In our tests on 74 crystals, 83 quadrupole couplings of various elements lay typically 10% from the measured ones, and within 25% four times in five, though small ones can be far off."}, "notes": ["The gradients are for atoms at rest. Vzz is the tensor's principal value of largest size. A coupling is the size of eQVzz/h, for the isotope's tabulated quadrupole moment Q (Stone, IAEA, INDC(NDS)-0833, 2021). A site's number counts its element's sites in the structure's order.", "Spin–orbit coupling is left out, which can move the gradients at and beside Tl. In our tests it moved some heavy elements' by next to nothing, and Bi's in Bi₂Se₃ by over half.", "We haven't compared a gradient at Tl1, Tl2 and Tl3 with measurement, so the known error doesn't cover it."], "caution": "Some of these results are doubtful; see the notes after them.", "structure": {"cell": {"a": 10.523, "b": 8.514, "c": 10.778}, "sites": [["La", "4c", 0, 0.1308, 0.25], ["La", "8e", 0.2965, 0, 0], ["Tl", "4c", 0, 0.512, 0.25], ["Tl", "8f", 0, 0.1942, 0.5476], ["Tl", "8g", 0.2132, 0.79, 0.25]], "relaxed_in": "r²SCAN", "starting_structure": "a calculated one from the Materials Project"}, "values": {"sites": {"La1": {"Vzz_1e21_V_per_m2": -1.18, "asymmetry": 0.09, "Vzz_axis": "along b (towards a neighbouring Tl)", "isotope": "139La", "quadrupole_coupling_size_MHz": 5.87, "highest_NQR_line_MHz": 1.26}, "La2": {"Vzz_1e21_V_per_m2": 2.9, "asymmetry": 0.78, "Vzz_axis": "at 65° to its shortest bond (to Tl)", "isotope": "139La", "quadrupole_coupling_size_MHz": 14.5, "highest_NQR_line_MHz": 2.9}, "Tl1": {"Vzz_1e21_V_per_m2": -25.3, "asymmetry": 0.38}, "Tl2": {"Vzz_1e21_V_per_m2": 16.9, "asymmetry": 0.22}, "Tl3": {"Vzz_1e21_V_per_m2": 22.0, "asymmetry": 0.15}}}, "ground_state": {"method": "r²SCAN", "program": "dft", "energy_above_hull_meV_per_atom": 0, "magnetic_order": "none"}, "notes_on_the_results": {"notes": ["At Tl1, Tl2 and Tl3, a coarser mesh of k-points may change the gradient by up to a quarter, or by 0.04 × 10²¹ V/m² where it is small."]}, "run_times": {"this_property": ["r²SCAN single point with electric field gradients, 2 runs (16 atoms): 13 s (192 k-points) and 26 s (360 k-points) on 16 vCPUs (AMD EPYC)."]}}